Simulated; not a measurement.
{"formula": "Pd2Al", "space_group": "Pnma", "property": "relaxed structure and ground state", "method": {"name": "PBEsol", "program": "VASP 6.6.1", "in_general": "The crystal is relaxed with density functional theory in VASP, a plane-wave PAW code, using PBEsol, a GGA functional, with spin. DFT starts from a learned potential's guess (PET-MAD or PET-OMat) where that lies near the starting structure, and from the starting structure too where the guess goes far. A few collinear magnetic orders are tried wherever a moment survives, and the relaxation keeps the starting symmetry unless such an order lowers it. All this is at 0 K, for perfectly ordered crystals, without zero-point energy, spin–orbit coupling, a Hubbard U or long-range dispersion forces. VASP gives the energies, forces and stresses, and our own optimiser moves the atoms and the cell, with the stress corrected for the finite cutoff."}, "values": {"volume_Å3_per_atom": 14.14, "density_g_per_cm3": 9.39, "formation_energy_eV_per_atom": -0.848, "band_gap_eV": 0.0, "magnetic_order": "none"}, "structure": {"cell": {"a": 5.387, "b": 4.051, "c": 7.778}, "sites": [["Pd", "4c", 0.0429, 0.25, 0.2134], ["Pd", "4c", 0.166, 0.25, 0.5667], ["Al", "4c", 0.1941, 0.25, 0.8951]], "relaxed_in": "PBEsol", "starting_structure": "a calculated one from the Materials Project", "before_relaxation": {"space_group": "Pnma", "cell": {"a": 5.42, "b": 4.072, "c": 7.813}, "sites": [["Pd", "4c", 0.0426, 0.25, 0.2118], ["Pd", "4c", 0.1658, 0.25, 0.5661], ["Al", "4c", 0.1946, 0.25, 0.8949]]}}, "notes_on_the_results": {"notes": ["Relaxed Pd₂Al: space group Pnma, 12 atoms in the primitive cell, 14.14 Å³ per atom, 9.39 g/cm³", "Neighbours: Pd1 has 5 Al (2 at 2.54, 1 at 2.61 and 2 at 2.85 Å) and 8 Pd at 2.75 to 2.98 Å. Pd2 has 5 Al (2 at 2.54, 2 at 2.56 and 1 at 2.86 Å) and 8 Pd at 2.80 to 2.98 Å. Al has 10 Pd at 2.54 to 2.86 Å. The shortest Al–Al distance is 3.34 Å.", "Formation energy: −0.848 eV per atom, from fcc Pd (space group Fm-3m, ferromagnetic in PBEsol, unlike the real metal) and fcc Al (space group Fm-3m).", "Magnetism: no moments. No lower state came from starting with parallel spins.", "Band gap (PBEsol): none, so it is a metal. The density of states at the Fermi level, averaged over about 0.1 eV, is 0.40 per eV per atom."]}, "run_times": {"this_calculation": ["VASP, PBEsol single point, 4 runs (12 atoms): from 54 s (140 k-points, light settings) to 1.8 min (280 k-points) on 16 vCPUs (AMD EPYC), summing to 5.2 min.", "The learned potential PET-OMat, finite-difference Hessian to precondition DFT's relaxation (12 atoms): 11 s on 4 vCPUs (AMD EPYC).", "VASP, PBEsol relaxation (12 atoms, 120 k-points, 3 steps): 2.9 min on 16 vCPUs (AMD EPYC).", "VASP, PBEsol single point with band energies (12 atoms, 280 k-points, bands at 150 k-points): 4.1 min on 16 vCPUs (AMD EPYC).", "Together these used 3.3 vCPU-hours."]}}